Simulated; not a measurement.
{"formula": "Ca2CuFeO3Se", "space_group": "P4/nmm", "property": "magnetic ground state among collinear orders", "method": {"name": "r²SCAN", "program": "dft", "known_error": "On insulators without a U in our tests, it told rightly whether a magnet has a net moment or is an antiferromagnet in 124 of 135, missed measured ordered moments by 0.4 μB on average, and gave an order to 9 of 22 that really have none."}, "notes": ["The moments are spins alone, and a site's is that within a sphere whose radius is about 0.4 of its atom's shortest bond.", "A label such as O1 counts that element's sites, in the structure's order."], "caution": "Some of these results are doubtful; see the notes after them.", "structure": {"origin_choice": 2, "cell": {"a": 3.835, "c": 15.341}, "sites": [["Ca", "2c", 0.25, 0.25, 0.199], ["Ca", "2c", 0.25, 0.25, 0.4158], ["Cu", "2a", 0.75, 0.25, 0], ["Fe", "2c", 0.25, 0.25, 0.6836], ["O", "2c", 0.25, 0.25, 0.5608], ["O", "4f", 0.75, 0.25, 0.2947], ["Se", "2c", 0.25, 0.25, 0.896]], "relaxed_in": "r²SCAN", "starting_structure": "a calculated one from the Open Quantum Materials Database"}, "values": {"magnetic_order": "antiferromagnetic", "kind_of_order_is_decided_in_this_method": true, "net_moment_μB_per_formula_unit": 0.0, "site_moments_μB": {"Fe": [3.6, -3.6], "O1": [0.19, -0.19]}, "list_of_orders": [{"order": "the ground state's order (spins opposed in all of the Fe–Fe pairs at 3.86 Å, half at 6.25 Å and half at 10.00 Å)", "energy_meV_per_magnetic_atom": -262}, {"order": "spins opposed in half of the Fe–Fe pairs at 3.86 Å, half at 6.25 Å and half at 10.00 Å", "energy_meV_per_magnetic_atom": -133}, {"order": "spins opposed in none of the Fe–Fe pairs at 3.86 Å, all at 6.25 Å and all at 10.00 Å", "energy_meV_per_magnetic_atom": -3.2}, {"order": "spins opposed in none of the Fe–Fe pairs at 3.86 Å, all at 6.25 Å and none at 10.00 Å", "energy_meV_per_magnetic_atom": -2.3}, {"order": "parallel spins", "energy_meV_per_magnetic_atom": 0}]}, "ground_state": {"method": "r²SCAN", "program": "dft", "energy_above_hull_meV_per_atom": 11}, "notes_on_the_results": {"notes": ["By their coarse meshes of k-points, the list's energies can be several meV off.", "Spins are opposed in all of the Fe–Fe pairs at 3.84 Å and in none at 5.42 Å. The spins form alternating (110) layers, 2.7 Å apart. The pairs that O bridges at over 140° are Fe–O–Fe at 3.84 Å (160°), all opposed.", "This is the lowest state found from seven collinear starts. The list's distances and energies, per Fe, are from rougher runs with fewer k-points, on the structure relaxed from parallel spins. With the two compared states relaxed and with the full k-points, this state lies 268 meV per Fe below parallel spins. The list leaves out further states, from −0.9 up. In the list, the states at −3.2, −2.3 and 0 are metals.", "Without a U, the gap in r²SCAN of a compound with moments on an open d shell can be several times too narrow."]}}